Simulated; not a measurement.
{"property": "formation energy and charge levels of a defect in a 2D semiconductor or insulator", "host": "monolayer InSe (GaSe type)", "formula": "InSe", "defect": "a vacancy on a site of In", "symbol": "v_In", "series": ["Atoms on a site of In, in monolayer InSe, with what is put in changing", "Monolayers with a vacancy on the site of a cation, with the host changing"], "method": "Plane-wave PAW DFT in our DFT code, on a free-standing monolayer that repeats only in its plane, with no symmetry and no vibrations. r²SCAN+rVV10 made 81 rough relaxations in a cell of 36 sites at one k-point, from different sites, remade bonds, random moves and net spins, and from the lowest neutral shapes among 120 relaxations in the learned potential PET-MAD and in another. r²SCAN+rVV10 relaxed the lowest few at each charge in the main cell of 144 sites at Γ, and HSE06, which has no dispersion here, relaxed the lowest few of those, and each charge's shape at the next. r²SCAN+rVV10 also tried HSE06's lowest. rev-vdW-DF2 relaxed only r²SCAN+rVV10's lowest, or failing that HSE06's. Each of these three functionals has its own lattice, which is held. Forces were brought under 0.025 eV/Å. The charges from −2 to +2 were tried. The screened hybrid is a single point on HSE06's structure. It is r²SCAN with a share of exact exchange that follows the sheet's calculated screening, from 14% at short range to 100% at long range. Spin–orbit coupling is only in the values that name it, which are single points with any moment along the normal. Each listed charge's lowest state in the main cell was tested by our DFT code's search for lower electronic states. A charged cell is corrected to a lone defect by our own form of the dielectric-slab correction (after Komsa and others, Phys. Rev. X 4, 031044), with r²SCAN+rVV10's static polarisabilities and the far atoms' potentials.", "lab_check_and_known_error": "This kind missed its lab check for levels, sites and ionisation energies, and passed it for the type of doping. The levels were measured by tunnelling in Mo and W dichalcogenides on substrates, while these sheets are free, and are themselves uncertain by 0.1 to 0.35 eV. With spin–orbit shifts added, HSE06's one-electron levels missed 21 measured depths by 0.30 eV on average (14% of the gap, against a mark of 10%), mostly by being shallower, and ordered 87% of clearly different pairs rightly. Its charge transition levels missed 12 by 0.29 eV (15%), the screened hybrid's by 0.27 (14%), and both ordered only 55% rightly. HSE06 had the measured type of doping in 24 of 26 cases, and the site, shape or spin in 10 of 14, some of them measured on thicker crystals, and two hosts' ionisation energies missed by 3% on average. Before doubtful measurements were set aside those were 25 of 29, 10 of 15 and, for three hosts, 6%. No formation energy was checked against a measurement. In r²SCAN+rVV10, and mostly in Mo and W dichalcogenides, a cell about twice as large moved formation energies and levels by 0.02 eV on average (under 1% of the mean energy or gap), though a shallow carrier's can move by 0.2. In that functional VASP repeated 49 formation energies to 0.02 eV on average (0.7% of their mean size), and 99 levels to under 0.01 eV (0.3% of the gap). In 59 cases from across this kind, a search with three times the starts found an HSE06 state that was over 0.1 eV lower (4% of a typical gap) at 10 of 195 charges, by up to 0.85 eV, though at none in a Mo or W dichalcogenide.", "definitions": "A defect counts as named while its guests stay near their sites and no other atom leaves its own by most of a bond. Other defects of the same atoms, such as swaps, weren't searched in full. Charge transition levels are thermodynamic, between the lowest shapes and spins found at each charge, and include the weakly screened energy of charging a sheet in vacuum. Of the band gaps, only the screened hybrid's and G₀W₀'s have that energy too, so a level just beyond another method's edge (a negative depth) can be inside a free sheet's gap. The screened hybrid's depths can be a few tenths of an eV too large, as its gap is mostly wider than G₀W₀'s and lacks spin–orbit coupling. A substrate or a dielectric would narrow the gap, and make donors and acceptors shallower. A carrier spreads over the cell if its mean weight on the outer half of the atoms is over 60% of that on all. A charge that is only such a carrier isn't counted, and a method that doesn't hold a charge has no value for its levels. A defect that is positive at mid-gap acts as a donor, and one that is negative as an acceptor, while a neutral one may still be a deep trap. There two charges are given where a level lies within 0.1 eV, and a neutral defect's spread carrier counts as given up. The screening length is 2π times the in-plane polarisability. One-electron levels are Kohn–Sham eigenvalues above that method's valence band, aligned by the far atoms with no charge correction. They're among the ten bands on either side of the last filled one, less those that spread over the cell. Without spin or spin–orbit coupling each holds two electrons. HSE06's solid reservoirs have r²SCAN+rVV10's cells, which are scaled to its own minimum unless they hold layers, chains or molecules. In a limit that is rich in one of the host's elements, the monolayer sets the other's, and no further compound is considered. A method in which the monolayer is unstable against its elements has no such limits. Heights count from the bent sheet, and nearest atoms are in Å from the defect's middle, with z along the normal. Moments are Hirshfeld's. A small v is a vacancy.", "notes": ["v_In(+2) was 0.69 eV lower, in r²SCAN+rVV10's search, in a cell that had distorted as a whole, which isn't counted.", "v_In(+2) bends or strains the whole cell, so its energy depends on the cell's size.", "v_In(+1) bends or strains the whole cell, so its energy depends on the cell's size.", "In r²SCAN+rVV10 the level to the charge -2 lies well inside the conduction band, and isn't listed."], "host_values": {"lattice_constants_Å": {"HSE06": [4.039], "r²SCAN+rVV10": [4.007], "rev-vdW-DF2": [4.049]}, "bonds_in_HSE06_Å": {"In–Se": [2.65], "In–In": [2.8]}, "band_gap_eV": {"HSE06": 2.27, "screened hybrid": 3.18, "r²SCAN+rVV10": 2.07, "rev-vdW-DF2": 1.46, "r²SCAN+rVV10 with spin–orbit coupling": 2.05, "G₀W₀ from r²SCAN, on HSE06's structure": 3.02}, "valence_band_from_the_vacuum_eV": {"HSE06": -6.43, "screened hybrid": -6.95, "r²SCAN+rVV10": -6.27, "rev-vdW-DF2": -6.16, "r²SCAN+rVV10 with spin–orbit coupling": -6.24}, "static_screening_length_in_r²SCAN+rVV10_Å": 40.1, "carriers_trapped_by_the_perfect_sheet": {"about": "In the same cells and methods, the sheet with no defect was searched for a pair of holes or of electrons that traps itself, from joined atoms and broken bonds, and in HSE06 for a single carrier, from a few distortions. A positive depth means that they are lower trapped than in the band, and a negative one that the state is metastable. No barrier to trapping was calculated, and none of this was checked against a measurement.", "states": [{"carriers": "a hole", "structure_in_HSE06": "No bond is made or broken. The largest moment is 0.09 μB, on Se.", "transition": "(+1/0)", "above_the_valence_band_eV": {"HSE06": -0.24, "screened hybrid": 0.2}}, {"carriers": "two holes", "structure_in_HSE06": "One In lies 1.09 Å outwards from a site of In, with 3 Se at 2.52 Å. One In lies 1.09 Å outwards from a site of In, with 3 Se at 2.52 Å. Those two sites are 2.80 Å apart, one above the other.", "transition": "(+2/0)", "above_the_valence_band_eV": {"HSE06": -0.41, "screened hybrid": -0.05, "r²SCAN+rVV10": -0.74}}]}, "formation_energy_eV_per_formula_unit": {"HSE06": -1.29, "r²SCAN+rVV10": -1.2, "rev-vdW-DF2": -0.89}}, "formation_energy_when_neutral_eV": {"from solid In (I4/mmm)": {"HSE06": 3.07, "r²SCAN+rVV10": 2.84, "rev-vdW-DF2": 2.44}, "In-rich": {"HSE06": 3.07, "r²SCAN+rVV10": 2.84, "rev-vdW-DF2": 2.44}, "Se-rich": {"HSE06": 1.78, "r²SCAN+rVV10": 1.64, "rev-vdW-DF2": 1.55}}, "charge_with_the_Fermi_level_at_mid_gap": {"HSE06": "-1", "screened hybrid": "-1", "r²SCAN+rVV10": "-1", "rev-vdW-DF2": "-1"}, "charges_stable_within_the_gap": {"HSE06": [1, -1], "screened hybrid": [1, -1]}, "charge_transition_levels": [{"transition": "(+2/+1)", "from_the_vacuum_eV": {"HSE06": -7.02, "screened hybrid": -7.08, "r²SCAN+rVV10": -6.97, "rev-vdW-DF2": -6.9, "r²SCAN+rVV10 with spin–orbit coupling": -6.96}, "above_the_valence_band_eV": {"HSE06": -0.59, "screened hybrid": -0.14, "r²SCAN+rVV10": -0.7, "rev-vdW-DF2": -0.74, "r²SCAN+rVV10 with spin–orbit coupling": -0.71}, "below_the_conduction_band_eV": {"HSE06": 2.86, "screened hybrid": 3.31, "r²SCAN+rVV10": 2.77, "rev-vdW-DF2": 2.2, "r²SCAN+rVV10 with spin–orbit coupling": 2.76}, "notes_on_the_results": {"caution": ["In HSE06 and the screened hybrid the perfect sheet's own level for trapped holes is deeper than this one or within 0.2 eV of it, so in this step the defect holds them little better, if at all."]}}, {"transition": "(+1/0)", "from_the_vacuum_eV": {"HSE06": -5.41, "screened hybrid": -5.62, "r²SCAN+rVV10": -5.77, "rev-vdW-DF2": -5.8, "r²SCAN+rVV10 with spin–orbit coupling": -5.77}, "above_the_valence_band_eV": {"HSE06": 1.02, "screened hybrid": 1.32, "r²SCAN+rVV10": 0.5, "rev-vdW-DF2": 0.35, "r²SCAN+rVV10 with spin–orbit coupling": 0.47}, "below_the_conduction_band_eV": {"HSE06": 1.24, "screened hybrid": 1.86, "r²SCAN+rVV10": 1.57, "rev-vdW-DF2": 1.11, "r²SCAN+rVV10 with spin–orbit coupling": 1.58}, "notes_on_the_results": {"caution": ["In HSE06 the charge 0 is never the lowest (negative U)."]}}, {"transition": "(0/-1)", "from_the_vacuum_eV": {"HSE06": -5.66, "screened hybrid": -5.72, "r²SCAN+rVV10": -5.6, "rev-vdW-DF2": -5.54, "r²SCAN+rVV10 with spin–orbit coupling": -5.59}, "above_the_valence_band_eV": {"HSE06": 0.78, "screened hybrid": 1.22, "r²SCAN+rVV10": 0.67, "rev-vdW-DF2": 0.62, "r²SCAN+rVV10 with spin–orbit coupling": 0.65}, "below_the_conduction_band_eV": {"HSE06": 1.49, "screened hybrid": 1.96, "r²SCAN+rVV10": 1.4, "rev-vdW-DF2": 0.84, "r²SCAN+rVV10 with spin–orbit coupling": 1.4}, "notes_on_the_results": {"caution": ["In HSE06 the charge 0 is never the lowest (negative U)."]}}, {"transition": "(+1/-1)", "from_the_vacuum_eV": {"HSE06": -5.53, "screened hybrid": -5.67, "r²SCAN+rVV10": -5.68, "rev-vdW-DF2": -5.67, "r²SCAN+rVV10 with spin–orbit coupling": -5.68}, "above_the_valence_band_eV": {"HSE06": 0.9, "screened hybrid": 1.27, "r²SCAN+rVV10": 0.59, "rev-vdW-DF2": 0.49, "r²SCAN+rVV10 with spin–orbit coupling": 0.56}, "below_the_conduction_band_eV": {"HSE06": 1.37, "screened hybrid": 1.91, "r²SCAN+rVV10": 1.49, "rev-vdW-DF2": 0.98, "r²SCAN+rVV10 with spin–orbit coupling": 1.49}}], "agreement_of_the_methods": "HSE06, r²SCAN+rVV10 and rev-vdW-DF2 agree on the sign of the formation energy from the elements, and span 0.63 eV, or 21% of the largest. HSE06, screened hybrid, r²SCAN+rVV10 and rev-vdW-DF2 agree on its charge at mid-gap. From the vacuum, the 4 functionals' (+2/+1) levels span 0.18 eV, or 8% of HSE06's gap. From the vacuum, the 4 functionals' (+1/0) levels span 0.39 eV, or 17% of HSE06's gap. From the vacuum, the 4 functionals' (0/-1) levels span 0.18 eV, or 8% of HSE06's gap. From the vacuum, the 4 functionals' (+1/-1) levels span 0.15 eV, or 7% of HSE06's gap.", "states": [{"charge": 2, "method": "HSE06", "net_spin_μB": 1, "structure": "One Se lies 1.84 Å inwards and 0.67 Å sideways from a site of Se, with 3 In at 2.52, 2.67 and 2.91 Å. One Se lies 1.32 Å inwards and 0.71 Å sideways from a site of Se, with 3 In at 2.65, 2.72 and 2.75 Å. A site of In is empty, and around it In–Se is 4.77 Å, against 4.68 Å in the perfect sheet. Of the host's atoms, these have drawn apart: In–In from 2.80 to 3.97 Å. The sheet bends by 0.6 Å across the cell.", "largest_moments_μB": ["In 0.18", "Se 0.15", "In 0.12", "Se 0.11", "Se 0.10", "Se 0.09", "Se 0.09"], "Bader_charges_e": ["Se -0.82", "Se -0.76"], "one_electron_levels_in_the_gap_eV": {"HSE06": ["2.12: up, empty, 55% on Se, 45% on In", "0.65: down, empty, 61% on Se, 39% on In", "2.12: down, empty, 55% on Se, 45% on In"], "r²SCAN+rVV10 with spin–orbit coupling": ["0.20: empty", "1.79 (×2): empty"]}, "charge_correction_eV": 2.7, "nearest_atoms": ["Se 2.34 0.01 0.90", "Se -1.62 -0.07 1.17", "In 4.11 0.95 2.43", "Se -0.24 3.01 2.75", "In -0.71 0.48 -1.26", "In 3.45 0.57 -1.46", "In -2.14 -2.71 0.81", "In -4.22 0.80 0.92", "In 1.89 -2.87 0.94", "Se 1.38 -0.44 -2.68", "Se -4.10 -3.69 2.31", "Se -6.08 -0.36 2.40", "Se -0.20 -3.67 2.33", "Se -4.30 2.99 2.42", "Se 3.71 -3.81 2.57", "In -2.15 4.29 1.72", "In 1.68 -2.94 -1.83", "Se -0.26 2.94 -2.07", "In 1.73 4.36 1.85"]}, {"charge": 1, "method": "HSE06", "net_spin_μB": 0, "structure": "One Se lies 1.84 Å inwards and 0.66 Å sideways from a site of Se, with 3 In at 2.52, 2.68 and 2.89 Å. One Se lies 1.35 Å inwards and 0.74 Å sideways from a site of Se, with 3 In at 2.66, 2.71 and 2.78 Å. A site of In is empty, and around it In–Se is 4.95 Å, against 4.68 Å in the perfect sheet. Of the host's atoms, these have drawn apart: In–In from 2.80 to 3.97 Å. The sheet bends by 0.6 Å across the cell.", "Bader_charges_e": ["Se -0.82", "Se -0.76"], "one_electron_levels_in_the_gap_eV": {"HSE06": ["0.24: filled, 76% on Se, 24% on In", "2.15: empty, 55% on Se, 45% on In"], "r²SCAN+rVV10 with spin–orbit coupling": ["0.35 (×2): filled", "1.83 (×2): empty"]}, "charge_correction_eV": 0.68, "nearest_atoms": ["Se 2.33 -0.01 0.89", "Se -1.60 -0.03 1.15", "In 4.09 0.95 2.41", "In -0.72 0.54 -1.29", "In 3.43 0.57 -1.48", "In -2.14 -2.66 0.81", "Se -0.32 3.09 2.93", "In -4.21 0.90 0.96", "In 1.89 -2.86 0.93", "Se 1.37 -0.45 -2.70", "Se -4.10 -3.68 2.31", "Se -6.08 -0.36 2.39", "Se -0.20 -3.66 2.32", "Se -4.30 2.98 2.57", "Se 3.71 -3.82 2.56", "In -2.18 4.27 1.62", "In 1.60 4.31 1.84", "In 1.67 -2.93 -1.83"], "next_states_found": [{"higher_by_eV": {"HSE06": 0.97}, "net_spin_μB": 2, "structure": "One In lies 1.40 Å inwards and 0.14 Å sideways from a site of In, with 6 Se at 2.81 (×2), 2.89 (×2) and 2.92 (×2) Å. A site of In is empty, and around it Se–Se is 3.46, 3.50 and 3.53 Å, against 4.04 Å in the perfect sheet. Around a taken site of In, Se–Se has closed from 4.04 to 3.46 Å, Se–Se has closed from 4.04 to 3.50 Å and Se–Se has closed from 4.04 to 3.53 Å. Those two sites are 2.80 Å apart, one above the other."}]}, {"charge": 0, "method": "HSE06", "net_spin_μB": 1, "structure": "One In lies 1.40 Å inwards and 0.14 Å sideways from a site of In, with 6 Se at 2.84 (×3), 2.86 and 2.96 (×2) Å. Around a taken site of In, Se–Se has closed from 4.04 to 3.47 Å, Se–Se has closed from 4.04 to 3.50 Å and Se–Se has closed from 4.04 to 3.54 Å. A site of In is empty, and around it Se–Se is 3.47, 3.50 and 3.54 Å, against 4.04 Å in the perfect sheet. Those two sites are 2.80 Å apart, one above the other.", "largest_moments_μB": ["In 0.17", "In 0.17", "Se 0.10", "Se 0.10", "Se 0.08", "Se 0.08", "Se 0.08"], "Bader_charges_e": ["In +1.21"], "one_electron_levels_in_the_gap_eV": {"HSE06": ["0.19: up, filled, 61% on Se, 39% on In", "0.23: up, filled, 61% on Se, 39% on In", "0.12: down, filled, 62% on Se, 38% on In", "0.23: down, filled, 61% on Se, 39% on In", "0.80: down, empty, 55% on Se, 44% on In"], "r²SCAN+rVV10 with spin–orbit coupling": ["0.07: filled", "0.18: filled", "0.22 (×2): filled", "0.35: empty"]}, "nearest_atoms": ["In 0.00 -0.09 0.00", "Se -0.05 2.05 2.02", "Se -0.05 2.06 -2.03", "Se -1.75 -0.97 -2.06", "Se -1.76 -0.97 2.06", "Se 1.75 -0.99 -2.07", "Se 1.75 -0.99 2.07", "In 2.00 3.51 -1.50", "In 2.00 3.51 1.49", "In 4.08 0.01 1.38", "In 4.08 0.01 -1.38", "In -4.07 0.09 -1.38", "In -2.00 -3.51 -1.39", "In -4.08 0.09 1.39", "In -2.00 -3.51 1.40", "In 2.00 -3.52 1.39", "In 2.00 -3.52 -1.38"], "next_states_found": [{"higher_by_eV": {"HSE06": 0.02}, "net_spin_μB": 1, "structure": "One Se lies 1.31 Å inwards and 0.74 Å sideways from a site of Se, with 3 In at 2.68, 2.73 and 2.77 Å. A site of In is empty, and around it Se–Se is 3.90 Å, against 4.04 Å in the perfect sheet. Those two sites are 2.64 Å apart. The sheet bends by 0.3 Å across the cell."}, {"higher_by_eV": {"HSE06": 0.13}, "net_spin_μB": 1, "structure": "One Se lies 0.93 Å from the sheet's middle plane, in a hollow, with 3 In at 2.63, 2.67 and 2.76 Å. One In lies 1.59 Å outwards and 0.11 Å sideways from a site of In, with 3 Se at 2.67 Å. From it, that site's other neighbours are 1 In at 4.49 Å. One Se lies 1.33 Å inwards and 0.74 Å sideways from a site of Se, with 3 In at 2.68, 2.70 and 2.76 Å. A site of In is empty, and around it In–Se is 4.96 Å, against 4.68 Å in the perfect sheet. A site of Se is empty. The sheet bends by 0.6 Å across the cell."}]}, {"charge": -1, "method": "HSE06", "net_spin_μB": 0, "structure": "One In lies 1.40 Å inwards from a site of In, with 6 Se at 2.90 Å. A site of In is empty, and around it Se–Se is 3.51 Å, against 4.04 Å in the perfect sheet. Around a taken site of In, Se–Se has closed from 4.04 to 3.51 Å (×3). Those two sites are 2.80 Å apart, one above the other.", "Bader_charges_e": ["In +1.20"], "one_electron_levels_in_the_gap_eV": {"HSE06": ["0.07: filled, 63% on Se, 37% on In", "0.33 (×2): filled, 61% on Se, 39% on In"], "r²SCAN+rVV10 with spin–orbit coupling": ["0.09 (×2): filled", "0.34 (×4): filled"]}, "charge_correction_eV": 0.67, "nearest_atoms": ["In 0.00 0.00 0.00", "Se 1.76 -1.01 2.06", "Se 0.00 2.03 -2.06", "Se -1.76 -1.01 -2.06", "Se -1.76 -1.01 2.07", "Se 0.00 2.03 2.07", "Se 1.76 -1.01 -2.07", "In -2.00 -3.54 1.39", "In -2.06 3.50 1.39", "In 2.00 -3.54 1.38", "In 4.06 0.04 -1.39", "In -2.07 3.50 -1.38", "In 2.00 -3.54 -1.39", "In 4.06 0.04 1.38", "In 2.06 3.50 1.39", "In -4.06 0.04 1.39", "In -4.06 0.04 -1.38", "In 2.07 3.50 -1.39", "In -2.00 -3.54 -1.38"], "next_states_found": [{"higher_by_eV": {"HSE06": 0.01}, "net_spin_μB": 0, "structure": "One Se lies 1.25 Å inwards and 0.69 Å sideways from a site of Se, with 3 In at 2.69 and 2.71 (×2) Å. A site of In is empty, and around it Se–Se is 4.05 Å, against 4.04 Å in the perfect sheet. Those two sites are 2.64 Å apart. The sheet bends by 0.3 Å across the cell."}]}], "lowest_neutral_shapes_of_the_search": [{"method": "r²SCAN+rVV10, roughly, in the small cell", "above_the_lowest_eV": 0.0, "net_spin_μB": 1, "structure": "One In lies 1.39 Å inwards and 0.08 Å sideways from a site of In, with 6 Se at 2.84 (×2), 2.87, 2.90 (×2) and 2.92 Å. Around a taken site of In, Se–Se has closed from 4.01 to 3.36 Å and Se–Se has closed from 4.01 to 3.47 Å. A site of In is empty, and around it Se–Se is 3.36, 3.47 and 3.56 Å, against 4.01 Å in the perfect sheet. Those two sites are 2.78 Å apart, one above the other."}, {"method": "r²SCAN+rVV10, roughly, in the small cell", "above_the_lowest_eV": 0.03, "net_spin_μB": 1, "structure": "A site of In is empty, and around it Se–Se is 3.19, 3.62 and 3.73 Å, against 4.01 Å in the perfect sheet. Of the host's atoms, these have drawn together: In–Se from 4.67 to 2.81 Å and In–Se from 4.67 to 2.82 Å."}, {"method": "r²SCAN+rVV10, roughly, in the small cell", "above_the_lowest_eV": 0.14, "net_spin_μB": 1, "structure": "One Se lies 1.23 Å inwards and 0.81 Å sideways from a site of Se, with 3 In at 2.69 and 2.75 (×2) Å. A site of In is empty, and around it Se–Se is 3.94 Å, against 4.01 Å in the perfect sheet. Those two sites are 2.64 Å apart."}, {"method": "r²SCAN+rVV10, roughly, in the small cell", "above_the_lowest_eV": 0.44, "net_spin_μB": 1, "structure": "One In lies 1.31 Å inwards and 0.36 Å sideways from a site of In, with 6 Se at 2.81 (×4), 2.90 and 2.93 Å. One Se lies 1.14 Å inwards and 0.24 Å sideways from a site of Se, with 3 In at 2.70 (×2) and 2.93 Å. A site of In is empty, and around it Se–Se is 3.54 Å, against 4.01 Å in the perfect sheet."}], "run_times": ["r²SCAN+rVV10 single point in our DFT code (36 atoms): 12 s on 4 vCPUs (AMD EPYC).", "r²SCAN+rVV10 rough relaxations of the search, up to eight in turn, in our DFT code, 16 runs (35 atoms): 45 to 1,562 s each on 4 vCPUs (AMD EPYC, Intel Xeon).", "relaxations with a learned potential, and not DFT (35 atoms): 14 s on one shared H100.", "relaxations with the learned potential PET-MAD, and not DFT (35 atoms): 77 s on 16 vCPUs (AMD EPYC).", "r²SCAN+rVV10 single point in our DFT code, 6 runs (143 to 144 atoms): 79 to 211 s each on 16 vCPUs (AMD EPYC).", "r²SCAN+rVV10 relaxation in our DFT code, 13 runs (143 atoms): 95 to 1,760 s each on 16 vCPUs (AMD EPYC, Intel Xeon).", "HSE06 single point in our DFT code (144 atoms): 15 s on one H200.", "HSE06 relaxation in our DFT code, 9 runs (143 atoms): 15 to 38 s each on one H200.", "HSE06 relaxation in our DFT code, 5 runs (143 atoms): 14 to 43 s each on one H100.", "HSE06 search for a lower electronic state in our DFT code, 3 runs (143 atoms): 47 to 55 s each on one H100.", "r²SCAN+rVV10 search for a lower electronic state in our DFT code, 3 runs (143 atoms): 415 to 520 s each on 16 vCPUs (AMD EPYC).", "screened hybrid single point in our DFT code (144 atoms): 53 s on one H200.", "screened hybrid single point with a search for a lower electronic state in our DFT code, 2 runs (143 atoms): 72 to 176 s each on one H100.", "rev-vdW-DF2 single point in our DFT code (144 atoms): 48 s on 16 vCPUs (AMD EPYC).", "rev-vdW-DF2 relaxation with a search for a lower electronic state in our DFT code, 4 runs (143 atoms): 153 to 377 s each on 16 vCPUs (AMD EPYC).", "r²SCAN+rVV10 spin–orbit single point in our DFT code (144 atoms): 18 s on one H200.", "r²SCAN+rVV10 spin–orbit single point with a search for a lower electronic state in our DFT code, 4 runs (143 atoms): 19 to 50 s each on one H200.", "HSE06 search for a lower electronic state in our DFT code (143 atoms): 52 s on one H200.", "HSE06 search for a lower electronic state in our DFT code, in which at least one calculation stopped for want of memory, 2 runs (143 atoms): 1,923 to 2,668 s each on 16 vCPUs (AMD EPYC, Intel Xeon).", "HSE06 search for a lower electronic state in our DFT code, 2 runs (143 atoms): 1,052 to 1,642 s each on 60 vCPUs (AMD EPYC, Intel Xeon).", "screened hybrid single point with a search for a lower electronic state in our DFT code, 2 runs (143 atoms): 77 to 152 s each on one H200.", "r²SCAN+rVV10 search for a lower electronic state in our DFT code, in which at least one calculation stopped for want of memory (143 atoms): 241 s on 16 vCPUs (AMD EPYC).", "r²SCAN+rVV10 search for a lower electronic state in our DFT code (143 atoms): 15 s on one H200."]}